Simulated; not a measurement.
{"formula": "KLi6SbO6", "space_group": "R-3m", "property": "spin–orbit splittings at the band edges", "method": {"name": "r²SCAN with spin–orbit coupling", "program": "dft", "known_error": "In our tests on 11 semiconductors with no atom heavier than tellurium, r²SCAN's split-off energies were typically 5% under the measured ones (in Carrier and Wei, arXiv:cond-mat/0403409), while its gaps are usually too narrow, and its spin splittings have had only one test against measurement (Sakano et al., arXiv:1205.3005)."}, "notes": ["The bands, and so the gap, were made self-consistent with spin–orbit coupling, with no atom moved.", "The crystal has an inversion, which with time reversal keeps every level twofold, so no band's spins are split.", "The remaining notes are on the crystal's structure and ground state.", "The gap in r²SCAN is typically 20 to 30% too narrow, by our tests."], "values": {"r²SCAN_gap_without_the_coupling_eV": 4.15, "r²SCAN_gap_with_the_coupling_eV": 4.15, "valence_top_at": "Γ", "conduction_bottom_at": "Γ", "valence_spin_splitting_meV": 0, "valence_spin_splitting_coefficient_α_eV_Å": 0, "conduction_spin_splitting_meV": 0, "conduction_spin_splitting_coefficient_α_eV_Å": 0}, "structure": {"cell": {"a": 8.23, "c": 7.139}, "sites": [["K", "3a", 0, 0, 0], ["Li", "18g", 0.3435, 0, 0.5], ["Sb", "3b", 0, 0, 0.5], ["O", "18h", 0.1182, 0.8818, 0.655]], "relaxed_in": "r²SCAN", "starting_structure": "a calculated one, made by putting other elements into a structure from the Materials Project or the Crystallography Open Database and relaxing it with the learned potential PET-OMat"}, "ground_state": {"method": "r²SCAN", "program": "dft", "energy_above_hull_meV_per_atom": 0, "magnetic_order": "none"}, "notes_on_the_results": {"notes": ["Without the coupling, neither edge is a threefold level that lies clear of the other bands, so no split-off energy is given."]}, "run_times": {"this_property": ["r²SCAN+SOC single point with band energies (14 atoms, 80 k-points, with a search for the band edges over many further k-points): 7 s on 16 vCPUs (AMD EPYC)."]}}